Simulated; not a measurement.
{"formula": "ZnIn2Te3S", "space_group": "P1", "property": "second-order optical susceptibility", "method": {"name": "r²SCAN perturbation theory to third order, for the electrons at low frequency with the ions held, on the structure from r²SCAN+rVV10", "program": "The DFT code, with our own scripts for the figures over directions", "known_error": "In our tests on CdTe, ZnGeP₂, GaAs and ZnO, whose gaps in r²SCAN are under 1.5 eV, the largest entries were 1.2, 1.2, 1.35 and 3.2 times those measured with infrared light (ZnO's by Zu et al., arXiv:2304.14532), and a smaller entry was far rougher."}, "notes": ["The response has local fields but no excitons, and keeps r²SCAN's own gap, which is about 1.3 eV on its k-mesh, though a mesh can miss the band edges.", "d is half of χ⁽²⁾, in Voigt's notation with x along a, y along b and z normal to both. Symmetry, and Kleinman's at low frequency, gives the entries that aren't listed, and all change sign in the inverted crystal.", "A powder's d is Kurtz and Perry's root mean square over orientations, which ignores phase matching. The largest d is a size, without its sign.", "The values leave out spin–orbit coupling.", "The remaining notes are on the crystal's structure and ground state.", "The gap in r²SCAN+rVV10 is typically 20 to 30% too narrow, by our tests.", "With spin–orbit coupling a gap in r²SCAN+rVV10 is usually too narrow, so it needn't be nearer the real one than the gap without."], "values": {"powder_d_pm_per_V": 65.0, "largest_d_with_pump_and_harmonic_polarised_alike_pm_per_V": 107, "light_polarised_for_that_d": "at θ = 52° from z and φ = −43° from x", "d_pm_per_V": {"d14": 74.3, "d12": 13.1, "d31": -12.5, "d32": -10.1, "d23": 9.02, "d11": -8.06, "d13": -7.58, "d33": -4.73, "d16": 3.68, "d22": 2.73}, "refractive_indices_for_light_polarised": {"at θ = 51° from z and φ = −135° from x": 2.743, "at θ = 49° from z and φ = 0° from x": 2.881, "at θ = 66° from z and φ = 113° from x": 2.9}, "miller_ratio_pm_per_V": 0.183}, "structure": {"cell": {"a": 5.999, "b": 6.02, "c": 7.331, "alpha": 65.91, "beta": 65.92, "gamma": 89.04}, "sites": [["Zn", "1a", 0, 0, 0], ["In", "1a", 0.5282, 0.4681, 0.0057], ["In", "1a", 0.7731, 0.2366, 0.5255], ["Te", "1a", 0.1465, 0.055, 0.2764], ["Te", "1a", 0.3651, 0.8526, 0.7408], ["Te", "1a", 0.611, 0.6349, 0.2794], ["S", "1a", 0.9005, 0.3481, 0.7685]], "relaxed_in": "r²SCAN+rVV10", "starting_structure": "a calculated one from the Open Quantum Materials Database"}, "ground_state": {"method": "r²SCAN+rVV10", "program": "dft", "energy_above_hull_meV_per_atom": 42, "magnetic_order": "none"}, "notes_on_the_results": {"notes": ["Miller's ratio is the powder's d over the cube of the mean linear susceptibility. The run bounds its own numerical error at 0.07 pm/V in an entry of d."]}, "run_times": {"this_property": ["r²SCAN DFPT Raman tensors and χ⁽²⁾ with their ground state (7 atoms, 4×4×4 k-mesh, 648-point k-mesh for the density and further k-points of its own for the field's response): 25 min on 16 vCPUs (Intel Xeon)."]}}